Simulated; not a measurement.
{"formula": "Na3Tl4AgI8", "space_group": "R-3m", "property": "relaxed structure and formation energy", "method": {"name": "r²SCAN+rVV10", "program": "our DFT code"}, "notes": ["A learned potential took the relaxation's first steps, and DFT finished it. No distortion of lower symmetry was looked for, except any that an order of spins or orbitals brings, so the crystal may be unstable against one.", "The values with spin–orbit coupling rest on a further run, with no atom moved. All the others leave it out. In our tests on six compounds, our DFT code and VASP differed by 0.01 eV per atom on average in the coupling's effect on the formation energy.", "The hull is built from a list of measured and predicted phases of these elements, in the same method. Most of those were relaxed by a learned potential and then loosely by DFT, which in a few left the potential's cell as it was.", "In our tests the cohesive energies of 22 transition metals missed by 0.4 eV per atom on average, and a compound carries its elements' errors in proportion.", "Without spin–orbit coupling, which lowers free atoms of Tl, Pb, Bi and Po, the cohesive energy is too high.", "A label such as Tl1 counts that element's sites, in the structure's order.", "The formation energy is relative to bcc Na, hcp Tl, fcc Ag and solid I₂.", "Our list of phases has no other structure of this formula, so none was compared.", "r²SCAN+rVV10 puts Cu's and Ag's filled d levels too high, so such a compound's gap is typically 1 to 2 eV too narrow, and can close.", "With spin–orbit coupling a gap in r²SCAN+rVV10 is usually too narrow, so it needn't be nearer the real one than the gap without."], "caution": "Some of these results are doubtful; see the notes after them.", "values": {"formation_energy_eV_per_atom": -0.921, "energy_above_hull_meV_per_atom": 33, "cohesive_energy_eV_per_atom": 2.65, "band_gap_eV": 2.49, "density_g_per_cm3": 5.74, "volume_Å3_per_atom": 36.34, "magnetic_order": "none", "formation_energy_with_spin_orbit_eV_per_atom": -0.873, "band_gap_with_spin_orbit_eV": 2.23, "dimensions_of_bonding": 3, "is_polar": false, "nearest_neighbours_Å": {"Ag–I": 3.11, "Na–I": 3.19, "Tl–I": 3.45}, "neighbours": {"Na": "6 I at 3.19 Å [NaI₆ octahedron, angles 85 to 95°]", "Tl1": "6 I at 3.52 Å [TlI₆ octahedron, angles 84 to 96°]", "Tl2": "6 I at 3.45 Å [TlI₆ octahedron, angles 81 to 99°]", "Ag": "6 I at 3.11 Å [AgI₆ octahedron]", "I1": "3 Na at 3.19 Å and 3 Tl at 3.45 Å", "I2": "1 Ag at 3.11 Å, 2 Na at 3.19 Å and 3 Tl (2 at 3.45 and 1 at 3.52 Å)"}, "lowest_mixture_of_other_formulas": [{"formula": "NaI", "space_group": "Fm-3m", "share_of_atoms": 0.375, "formation_energy_eV_per_atom": -1.472, "structure_is_from": "the Materials Project"}, {"formula": "Tl2AgI3", "space_group": "R-3", "share_of_atoms": 0.375, "formation_energy_eV_per_atom": -0.59, "structure_is_from": "the Materials Project"}, {"formula": "TlI", "space_group": "Cmcm", "share_of_atoms": 0.25, "formation_energy_eV_per_atom": -0.724, "structure_is_from": "the Materials Project"}], "energy_above_that_mixture_meV_per_atom": 33}, "structure": {"cell": {"a": 9.197, "c": 23.811}, "sites": [["Na", "9d", 0.5, 0, 0.5], ["Tl", "3a", 0, 0, 0], ["Tl", "9e", 0.5, 0, 0], ["Ag", "3b", 0, 0, 0.5], ["I", "6c", 0, 0, 0.2407], ["I", "18h", 0.1627, 0.8373, 0.5725]], "relaxed_in": "r²SCAN+rVV10", "before_relaxation": {"source": "a calculated one from the Alexandria database", "space_group": "R-3m", "cell": {"a": 9.436, "c": 23.944}, "sites": [["Na", "9d", 0.5, 0, 0.5], ["Tl", "3a", 0, 0, 0], ["Tl", "9e", 0.5, 0, 0], ["Ag", "3b", 0, 0, 0.5], ["I", "6c", 0, 0, 0.2409], ["I", "18h", 0.1621, 0.8379, 0.5726]]}}, "notes_on_the_results": {"notes": ["Through its 6 I, Na shares edges with 4 Na, 6 Tl and 2 Ag, and corners with 6 Tl. Through its 6 I, Tl1 shares edges with 6 Na and 6 Tl, and corners with 6 Ag. Through its 6 I, Tl2 shares edges with 4 Na, 6 Tl and 2 Ag, and corners with 6 Na. Through its 6 I, Ag shares edges with 6 Na and 6 Tl, and corners with 6 Tl.", "No moments survive from a start with parallel spins.", "Whether the band gap is direct is left open, since the calculated cell is nearly 4 copies of a smaller one, whose bands it folds together."], "on_the_method": {"known_error": "On compounds with a large volume per atom in our tests, it missed measured formation enthalpies by 0.06 eV per atom and volumes by 1.7% on average. Its competing phases and elements may have used any of our builds. Put on one zero, their energies agreed within 0.13 meV per atom in nine of ten, but about one magnetic run in fifty ended in another state."}}, "run_times": {"relaxation_and_ground_state": ["The learned potential PET-MAD, first guess at the structure, which DFT may not use (16 atoms): 12 s on 4 vCPUs (AMD EPYC).", "Our DFT code, r²SCAN+rVV10 single point, 2 runs (16 atoms, 16 k-points): 16 s (spin-polarised) and 25 s on 4 vCPUs (Intel Xeon).", "Our DFT code, r²SCAN+rVV10 relaxation, 2 runs (16 atoms): 9 s (4×4×4 k-mesh, 2 steps) and 12 s (16 k-points, 5 steps) on 16 vCPUs (Intel Xeon).", "Our DFT code, r²SCAN+rVV10 single point with band energies (16 atoms, 16 k-points, bands at 30 k-points): 13 s on 16 vCPUs (Intel Xeon).", "Our DFT code, r²SCAN+rVV10 single point with band energies (16 atoms, 16 k-points, bands at 6 k-points): 26 s on 4 vCPUs (Intel Xeon).", "Our DFT code, r²SCAN+rVV10+SOC single point with band energies, 2 runs (16 atoms, 16 k-points): 13 s (with a search for the band edges over many further k-points) and 20 s (bands at 7 k-points) on 16 vCPUs.", "Together these used 23 vCPU-minutes."]}}